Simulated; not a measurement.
{"formula": "CuCrF6", "space_group": "P-1", "property": "magnetic ordering temperature, exchange couplings and magnons", "method": {"name": "r²SCAN+U (U = 3 eV on Cu and 1 eV on Cr) fit to collinear orders' energies, with a classical Monte Carlo", "program": "The DFT code and UppASD 6.0.2", "known_error": "On oxides and fluorides with a U it was mostly too low, and came within a quarter of the measured ordering temperature for 7 of 9 in our first test but only 1 of 11 in a second, where it gave 0.1 to 2 times the measured one, and it was far too high for a ferromagnetic iodide."}, "notes": ["The couplings are from the energies of collinear orders, with the relaxed crystal held. 32 runs were made, in cells of up to 32 atoms. The k-meshes have 30 to 120 points.", "The Curie–Weiss temperature is much rougher than an ordering temperature, and can have the wrong sign where couplings compete.", "With a U the couplings and magnons may still be too strong. Classical spins order too low, which can hide that in the temperature.", "The remaining notes are on the crystal's structure and ground state.", "In our tests on five chlorides and bromides, the gap in r²SCAN with a U was up to 1.5 eV too narrow. We have tested no fluoride, whose gap may be several eV too narrow.", "r²SCAN+U can choose the wrong magnetic order, or give one to a crystal that really has none.", "With a U, an order of the d orbitals can distort a crystal far more than it really does."], "structure": {"cell": {"a": 4.826, "b": 4.971, "c": 5.236, "alpha": 92.74, "beta": 115.69, "gamma": 119.04}, "sites": [["Cu", "1a", 0, 0, 0], ["Cr", "1g", 0, 0.5, 0.5], ["F", "2i", 0.1325, 0.8811, 0.7472], ["F", "2i", 0.1349, 0.7237, 0.2696], ["F", "2i", 0.4694, 0.6053, 0.7346]], "relaxed_in": "r²SCAN+U (U = 3 eV on Cu and 1 eV on Cr)", "starting_structure": "a calculated one, made by putting other elements into a structure from the Materials Project or the Crystallography Open Database and relaxing it with the learned potential PET-OMat"}, "values": {"curie_temperature_K": null}, "ground_state": {"method": "r²SCAN+U", "program": "dft", "energy_above_hull_meV_per_atom": 0, "magnetic_order": "ferrimagnetic"}, "notes_on_the_results": {"notes": ["Without a U, this fit gave KCuF₃ five times its measured temperature, so with spins on Cu none of the figures below is given as a value.", "They are fitted to E = −Σ J e·e over pairs of unit vectors, so a positive J favours parallel spins. There are 16 couplings, out to 6.0 Å, which take in those of longer bonds. Of the couplings, 5 are too small to tell from none, and taken as none. The fit misses the energies by 0.01 meV per spin, where those energies span 13 meV per spin. The spins are Cu 1.0 and Cr 2.0 μB, by the orders' net moments.", "The chief couplings in meV, each with the first atom's number of such neighbours and how their spins lie: Cu–Cr −3.48 (2 at 3.52 Å, opposed), −1.84 (2 at 3.62 Å, opposed), −1.36 (2 at 3.70 Å, opposed); Cu–Cu −0.04 (2 at 4.83 Å, parallel), −0.09 (2 at 4.97 Å, parallel); Cr–Cr +0.34 (2 at 4.83 Å, parallel), +0.51 (2 at 4.97 Å, parallel), −0.02 (2 at 4.97 Å, parallel), +0.25 (2 at 5.24 Å, parallel), +0.03 (2 at 5.27 Å, parallel), +0.13 (2 at 5.37 Å, parallel).", "All of one atom's couplings add up to: Cu +13.1, Cr +15.8 meV. In such a sum each counts as positive where it favours this order. In the model, parallel spins lie 13 meV per spin above this order, with the structure held.", "In the model this order is stable against every small turn, so no spiral, canting or other order lies lower.", "In a classical Monte Carlo (UppASD) it orders at 40 K, against 56 K in mean field. The Curie–Weiss temperature is −34 K. In a ferrimagnet the Curie–Weiss temperature describes only the susceptibility far above the transition, and says little about the transition itself.", "Magnons, by UppASD's linear spin-wave theory without anisotropy: their band is 27 meV wide, and the stiffness D of ħω = Dq² is 127 meV Å², the geometric mean of three principal values that run from 93 to 190. That is an exchange stiffness A of 0.54 pJ/m.", "With the same couplings, quantum spins that all had one S would have mean-field and Curie–Weiss temperatures (S + 1)/S times as large as these classical ones. But the model's moments differ in size, and if the real spins do too, no such factor holds.", "The remaining notes are on the crystal's structure and ground state.", "The crystal's relaxation began in space group R-3 with 8 atoms in the primitive cell, and didn't keep that symmetry."]}, "run_times": {"this_property": ["r²SCAN+U single point, 2 runs (8 atoms, 120 k-points, spin-polarised): 14 to 20 s each on 4 vCPUs (AMD EPYC).", "r²SCAN+U single point, 30 runs (spin-polarised): from 8 s (16 atoms, 60 k-points) to 20 s (32 atoms, 30 k-points) on 16 vCPUs (AMD EPYC), summing to 6.7 min.", "UppASD, classical Heisenberg Monte Carlo temperature scan with the model's ground state and spin waves (2 spins and 14 couplings per cell, supercells of some thousands of spins): 16 s on 16 vCPUs (Intel Xeon).", "Together these used 1.9 vCPU-hours."]}}